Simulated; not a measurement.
{"formula": "Sc2MnAl3", "space_group": "P6_3/mmc", "property": "magnetic ground state among collinear orders", "method": {"name": "r²SCAN", "program": "dft", "known_error": "On metals of V to Ni other than oxides and halides in our tests, it told rightly whether a magnet has a net moment or is an antiferromagnet in 82 of 96, made strong magnets' net moments 14% too large on average, and gave moments to 13 of 22 that have no magnetic order. Its competing phases and elements may have used any of our builds. Put on one zero, their energies agreed within 0.13 meV per atom in nine of ten, but about one magnetic run in fifty ended in another state."}, "notes": ["The moments are spins alone, and a site's is that within a sphere whose radius is about 0.4 of its atom's shortest bond.", "The polarisation is averaged over about 0.1 eV.", "Moments that are too large can reverse the polarisation's sign, as they do in iron.", "In our tests r²SCAN made most magnetic metals' net moments too large, a few by over half. A weak moment can be several times too large, and even a large one may not be real."], "caution": "Some of these results are doubtful; see the notes after them.", "structure": {"cell": {"a": 5.385, "c": 8.474}, "sites": [["Sc", "4f", "1/3", "2/3", 0.0581], ["Mn", "2a", 0, 0, 0], ["Al", "6h", 0.8311, 0.6622, 0.25]], "relaxed_in": "r²SCAN", "starting_structure": "a calculated one from the Alexandria database"}, "values": {"magnetic_order": "ferromagnetic", "kind_of_order_is_decided_in_this_method": true, "net_moment_μB_per_formula_unit": 3.36, "magnetisation_T": 0.37, "site_moments_μB": {"Sc": -0.04, "Mn": 3.48, "Al": -0.04}, "spin_polarisation_at_fermi_level_percent": 1, "list_of_orders": [{"order": "parallel spins", "energy_meV_per_magnetic_atom": 0}, {"order": "spins opposed in none of the Mn–Mn pairs at 4.24 Å and 2/3 at 5.39 Å", "energy_meV_per_magnetic_atom": 16.1}, {"order": "spins opposed in none of the Mn–Mn pairs at 4.24 Å and 1/3 at 5.39 Å", "energy_meV_per_magnetic_atom": 19.9}, {"order": "spins opposed in half of the Mn–Mn pairs at 4.24 Å and 2/3 at 5.39 Å", "energy_meV_per_magnetic_atom": 50}, {"order": "spins opposed in all of the Mn–Mn pairs at 4.24 Å and 2/3 at 5.39 Å", "energy_meV_per_magnetic_atom": 61}]}, "ground_state": {"method": "r²SCAN", "program": "dft", "energy_above_hull_meV_per_atom": 0}, "notes_on_the_results": {"notes": ["By their coarse meshes of k-points, the list's energies can be several meV off.", "This is the lowest state found from seven collinear starts. The list's distances and energies, per Mn, are from rougher runs with fewer k-points, on the structure relaxed from parallel spins. With the two compared states relaxed and with the full k-points, the best other state lies 9.3 meV per Mn higher. The list leaves out further states, from +53 up."]}}